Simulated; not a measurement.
{"formula": "Y3Cu2Si4", "space_group": "C2/m", "property": "optical response and colour of a metal", "method": {"name": "r²SCAN", "program": "dft", "known_error": "In our tests on 21 metals, its reflectance near 633 nm missed the measured one by 4 percentage points in the median, but by 19 to 28 in copper, TiN and AuAl₂, and in an earlier test by 38 in VN."}, "notes": ["The spectrum is that of independent particles, without local fields or spin–orbit coupling. The free electrons' damping isn't calculated, but taken as 0.1 eV. The transitions between bands are smeared by 0.1 eV, and their lifetimes, which would smooth peaks and dips, are left out.", "A reflectance is a flat surface's at normal incidence, and the colour is that of its mirror reflection in daylight. They and ε are means over polarisations. The film is free-standing and has that mean ε, and the sunlight is AM1.5G. The sphere is far smaller than the wavelength, and a value for a range is a mean over photon energy. The dip is the lowest clear local minimum from 390 to 750 nm, and its place is only rough.", "r²SCAN puts the filled d bands of Cu too high, so any transitions from them begin too low, in a true metal by some tenths of an eV.", "The lowest plasmon is taken as the first energy at which ε₁ rises through zero with an ε₂ under 2, or under 5 if that zero is sharp. The strongest peak of energy loss can lie far higher. Over 8 eV ε₁ often grazes zero, so the plasmon can be many eV wide, and another zero could have counted. Its energy hasn't been tested against measurement."], "structure": {"cell": {"a": 10.625, "b": 4.025, "c": 7.998, "beta": 100.43}, "sites": [["Y", "2a", 0, 0, 0], ["Y", "4i", 0.3375, 0, 0.3326], ["Cu", "4i", 0.389, 0, 0.7188], ["Si", "4i", 0.059, 0, 0.3871], ["Si", "4i", 0.2828, 0, 0.9403]], "relaxed_in": "r²SCAN", "starting_structure": "a calculated one from the Alexandria database"}, "values": {"unscreened_plasma_energy_of_free_electrons_eV": 3.42, "least_unscreened_plasma_energy_over_polarisations_eV": 2.63, "polarisation_of_plasmon_and_onset": "in the direction in which the crystal conducts best", "lowest_plasmon_eV": 15.39, "interband_onset_eV": null, "reflectance_percent": {"450 nm": 41, "550 nm": 48, "633 nm": 48, "650 nm": 48}, "permittivity_at_633_nm": {"ε1": 3.1, "ε2": 16}, "dip_in_reflectance": {"wavelength_nm": 410, "reflectance_percent": 39}, "interband_ε2": {"0.5 eV": 39, "0.75 eV": 27, "1 eV": 21, "1.25 eV": 20, "1.5 eV": 19, "2 eV": 16, "3 eV": 11, "5 eV": 9.8}, "colour_CIELAB": {"L*": 74, "a*": -2, "b*": 7, "C*": 7}, "sunlight_absorbed_by_an_opaque_piece_percent": 50, "daylight_through_a_10_nm_film_percent": 29, "width_of_hyperbolic_range_eV": 0.0, "absorption_of_a_small_sphere_in_water_um2_per_um3": {"400 to 700 nm": 16, "700 to 1350 nm": 6.3}, "mean_interband_ε2_from_800_to_2500_nm": 23}, "ground_state": {"method": "r²SCAN", "program": "dft", "energy_above_hull_meV_per_atom": 0, "magnetic_order": "none"}, "notes_on_the_results": {"notes": ["The free electrons' plasma energy is 3.42 eV (3.9 along b, 3.6 at 35° from c and 2.6 at 45° from a). The plasmon is given for light polarised in the direction in which the crystal conducts best. That polarisation's ε₁ first rises through zero at 2.48 eV, but with an ε₂ of 11 that is too damped to count as a plasmon. The lowest zero that is sharp, or has little loss, is the plasmon at 15.39 eV.", "For light polarised in the direction in which the crystal conducts best, the ε₂ of the transitions between bands is already over 1 at 0.3 eV, the lowest energy that is looked at, so no onset is given. A clear window, in which it stays under 1 just above the plasmon, is looked for only where the plasmon lies under 5 eV.", "At 633 nm, by axis, ε is −0.80 + 15i along b, 0.78 + 18i at 33° from c and 9.4 + 15i at 44° from a. Depending on the polarisation, the reflectance runs from 43 to 51%, a contrast of 8 points.", "The absorption of a small sphere of it in water has no strong, clear peak between 0.5 and 5 eV, but rises to 52 μm² per μm³ by 5 eV. The sphere's plasmon needs ε₁ near −3.5 and a small ε₂.", "From 0.54 eV to 2.48 eV, ε₁ is negative for one polarisation and positive for another, and that is the widest of several such stretches. But to count as hyperbolic it has to be larger in size than ε₂ in both, and no such range is 0.05 eV wide. Within that stretch it comes nearest at 0.91 eV, where ε is −9.2 + 29i along b and 5.5 + 17i along c."]}, "run_times": {"this_property": ["r²SCAN single point with independent-particle optics (9 atoms, 384 k-points, 110 bands, k·p interpolation between the k-points): 2.0 min on 4 vCPUs (AMD EPYC)."]}}